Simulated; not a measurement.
{"formula": "TbIr2Si2", "space_group": "I4/mmm", "property": "surface energy and work function", "of": {"face": "(1 0 3)", "termination": "Ir, with Si at 0.30 Å beneath it as cut"}, "method": {"name": "r²SCAN on a slab", "program": "our DFT code", "known_error": "In our r²SCAN tests, work functions were 0.2 eV too low on average and up to 0.7 (37 faces of 16 crystals), and five elements' mean surface energies within 21% of measurement; compounds' are untested."}, "notes": ["The surface stress is rough: in our test on one face of a metal, it went from 0.8 to 1.9 N/m with the mesh and the thickness.", "The slab is bare and stoichiometric. A learned potential (PET-OMat) chose its cut and starting positions, from which r²SCAN relaxed it. A reconstruction may have been missed, and no other thickness was tried.", "The values leave out spin–orbit coupling.", "The remaining notes are on the crystal's structure and ground state.", "Tb is calculated as trivalent, with its 4f electrons held in the core, so their moment and levels are left out. Its PAW file is pslibrary's, regenerated with an added f projector that was set by agreement with VASP.", "The ground state's values with spin–orbit coupling are our DFT code's without it, plus the changes that VASP finds in r²SCAN, since our DFT code can't add it with our PAW files that hold 4f electrons in the core."], "caution": "The crystal's structure or ground state is in some doubt; see the notes after the results.", "structure": {"cell": {"a": 4.063, "c": 9.941}, "sites": [["Tb", "2a", 0, 0, 0], ["Ir", "4d", 0, 0.5, 0.25], ["Si", "4e", 0, 0, 0.3777]], "relaxed_in": "r²SCAN", "starting_structure": "a measured one from the Crystallography Open Database", "slab": {"atoms": 30, "thickness_A": 15.4, "surface_cell": {"a": 4.06, "b": 8.12, "gamma": 104.5}}}, "values": {"surface_energy_J_per_m2": 1.88, "work_function_eV": 4.32, "tensile_surface_stress_averaged_over_directions_N_per_m": 0.1, "outer_atoms_move_out_from_slab_middle_A": {"Ir": -0.29}}, "ground_state": {"method": "r²SCAN", "program": "our DFT code", "energy_above_hull_meV_per_atom": 0, "magnetic_order_without_4f_moments": "none"}, "notes_on_the_results": {"notes": ["The cut breaks 18.8 Tb–Ir (3.21 Å), 12.5 Tb–Si (3.12 Å), 6.3 Ir–Ir (2.87 Å), 6.3 Ir–Si (2.40 Å) and 3.1 Si–Si (2.43 Å) bonds per nm², for the two new faces together.", "The remaining notes are on the crystal's structure and ground state.", "Learned potentials relaxed some other structures of this formula and put them higher, and DFT didn't calculate them, so one may still be lower."]}, "run_times": {"this_property": ["The learned potential PET-OMat, first guess at the structure, which DFT may not use (5 atoms): 9 s on 4 vCPUs (Intel Xeon).", "The learned potential PET-OMat, screening and relaxations of candidate slabs, 3 runs (at most 112 atoms): from 28 s (1 face) to 2.1 min (13 faces) on 16 vCPUs (AMD EPYC), summing to 3.5 min.", "Our DFT code, r²SCAN relaxation in a fixed cell, 5 runs (cell with vacuum): from 12 s (15 atoms, 81 k-points, 5 steps) to 73 s (40 atoms, 35 k-points, 5 steps) on 16 vCPUs (AMD EPYC), summing to 3.4 min.", "Our DFT code, r²SCAN single point, 4 runs: from 11 s (5 atoms, 14×14×14 k-mesh) to 46 s (5 atoms, 2,548 k-points) on 4 vCPUs (AMD EPYC), summing to 2.1 min.", "Our DFT code, r²SCAN single point, 6 runs: from 18 s (10 atoms, 1,372 k-points) to 78 s (40 atoms, 70 k-points, cell with vacuum) on 16 vCPUs (AMD EPYC), summing to 4.3 min.", "Together these used 3.1 vCPU-hours.", "These runs were for 5 cuts of its faces together."]}}